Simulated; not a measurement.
{"formula": "Bi4SnS7", "space_group": "P-3m1", "property": "point defect", "of": {"defect": "S vacancy", "site": ["S", "2d", "1/3", "2/3", 0.9234]}, "method": {"name": "DD-RSH-CAM supercell at one k-point, with the atoms held where r²SCAN+rVV10 left them after a search in PBEsol, and corrected for its size", "program": "VASP 6.6.1, with our DFT code for the band gap and the permittivities, and pydefect 0.10.1 for the correction", "known_error": "Seven anion vacancies' levels were 0.2 eV from measured ones on average."}, "notes": ["A shallow level's depth isn't the hybrid's own, since the model takes its mass and permittivity from the study in r²SCAN.", "The remaining notes are on the crystal's structure and ground state.", "The ground state's two gaps alone don't show whether spin–orbit coupling has inverted the bands.", "Without spin–orbit coupling, the gap in r²SCAN+rVV10 of a compound of Pb, Bi or Po can be far wider than the real one, as it is in PbTe and Bi₂Te₃.", "With spin–orbit coupling a gap in r²SCAN+rVV10 is usually too narrow, unless the bands are inverted, so it needn't be nearer the real one than the gap without."], "caution": "Some of these results are doubtful; see the notes after them.", "values": {"host_band_gap_eV": 0.97, "stable_charges": [2, 1, 0], "further_charges_may_be_stable": true, "transition_levels": [{"charges": "+2/+1", "above_valence_band_eV": 0.97, "below_conduction_band_eV": 0.0, "kind": "shallow donor"}, {"charges": "+1/0", "above_valence_band_eV": 0.97, "below_conduction_band_eV": 0.0, "kind": "shallow donor"}]}, "structure": {"cell": {"a": 4.027, "c": 22.076}, "sites": [["Bi", "2d", "1/3", "2/3", 0.1619], ["Bi", "2d", "1/3", "2/3", 0.4158], ["Sn", "1a", 0, 0, 0], ["S", "1b", 0, 0, 0.5], ["S", "2c", 0, 0, 0.2261], ["S", "2d", "1/3", "2/3", 0.6489], ["S", "2d", "1/3", "2/3", 0.9234]], "relaxed_in": "r²SCAN+rVV10", "starting_structure": "a calculated one, made by putting other elements into a structure from the Materials Project or the Crystallography Open Database and relaxing it with the learned potential PET-OMat"}, "ground_state": {"method": "r²SCAN+rVV10", "program": "our DFT code", "energy_above_hull_meV_per_atom": 42, "magnetic_order": "none"}, "notes_on_the_results": {"notes": ["Charges from +2 to 0 were calculated, in a supercell of 84 atoms whose images lie 10.7 Å apart. There, at one mean-value k-point, away from Γ, VASP relaxed nine defect structures with PBEsol, and then, with r²SCAN+rVV10, the best at each charge that the defect held. A relaxation stops, often at its first step in the second functional, once it is predicted to gain under 4 meV more in the first or 8 meV in the second, and that gain is counted. One that runs out of steps may have up to 50 meV left. The size correction (after Kumagai and Oba) uses a static permittivity taken as 13 to 124 by axis. In our DFT code's perturbation theory with r²SCAN a polar vibration is too near zero in frequency to fix the permittivity, and that vibration is taken as real and very soft. Of three sites it is on the one that is lowest at a charge of +2, by 0.15 and 0.70 eV in PBEsol. Its other charges were started only there, and on another site its levels may differ. Of the four sites that S has, only three were calculated.", "VASP then ran DD-RSH-CAM on three of the defect's structures and on the perfect cell, with the atoms held. Those are the states that were stable in r²SCAN or might become so, and the hybrid hasn't tested any other charge. The valence-band top is the perfect cell's highest level, moved by r²SCAN's step from its k-point to the true top, and the gap of 1.0 eV is DD-RSH-CAM's by our DFT code. These values leave out spin–orbit coupling, which narrows the ground state's gap by 0.53 eV. DD-RSH-CAM's share of exact exchange falls from 100% at short range to 8% at long range, which is the inverse of the crystal's electronic permittivity, and is half way between at 0.4 Å.", "As the Fermi level rises through the gap, the defect's charge goes from +2 to +1, then 0. (+2/+1) is shallow: no deeper state of its electron was found, and a hydrogen-like model with a calculated band mass of 0.27 free-electron masses binds it by under 0.01 eV. (+1/0) is shallow: no deeper state of its electron was found, and a hydrogen-like model with a calculated band mass of 0.27 free-electron masses binds it by under 0.01 eV. No negative state was found to be stable in the gap.", "Counting from the valence-band top, the study from r²SCAN+rVV10's energies, in HSE06's gap of 1.1 eV, has (+2/+1) shallow, under 0.01 eV from the conduction-band bottom by a hydrogen-like model; (+1/0) shallow, under 0.01 eV from the conduction-band bottom by a hydrogen-like model.", "At a charge of +2, its 3 nearest Sn (at first 2.88 Å away) move about 0.05 Å inwards, and its 3 nearest Bi (at first 2.99 Å away) move about 0.05 Å inwards.", "No run was made at a negative charge, since the search stops where PBEsol shows no level of the defect's own for more electrons, so such a state isn't ruled out.", "The remaining notes are on the crystal's structure and ground state.", "Another structure of this formula, one built by analogy with a form of SnSb₄S₇, in space group P2_1/m, lies 16 meV per atom below the crystal."]}, "run_times": {"this_property": ["Our DFT code, r²SCAN DFPT permittivity and Born charges with their ground state (12 atoms, 144 k-points, further k-points of its own for the field's response): 4 s on one H100 GPU.", "Our DFT code, RPA@r²SCAN dielectric matrix at one q-point with its ground state (12 atoms, 4 k-points, 1,293 empty bands, 150 eV screening cutoff): 34 s on 16 vCPUs (Intel Xeon).", "Our DFT code, DD-RSH-CAM single point (12 atoms, 98 k-points): 86 s on 16 vCPUs (Intel Xeon).", "Our DFT code, DD-RSH-CAM's screened stand-in single point with band energies (12 atoms, 98 k-points, bands at 2 k-points): 2.7 min on 16 vCPUs (Intel Xeon).", "Our DFT code, r²SCAN single point, 2 runs (12 atoms): 9 s (36 k-points) and 13 s (162 k-points) on 4 vCPUs (AMD EPYC).", "Our DFT code, r²SCAN single point with band energies (12 atoms, 144 k-points, bands at 72 k-points): 9 s on 16 vCPUs (Intel Xeon).", "Our DFT code, r²SCAN single point with band energies (12 atoms, 144 k-points, bands at 31 k-points): 21 s on 4 vCPUs (AMD EPYC).", "Our DFT code, HSE06 single point with band energies (12 atoms, 98 k-points, bands at 2 k-points): 2.2 min on 16 vCPUs (Intel Xeon).", "Our DFT code, r²SCAN single point with band energies (12 atoms, 98 k-points, bands at 4 k-points): 12 s on 4 vCPUs (Intel Xeon).", "Our DFT code, r²SCAN DFPT Γ-point phonons, permittivity and Born charges with their ground state (12 atoms, 144 k-points, further k-points of its own for the field's response): 2.5 min on 16 vCPUs (Intel Xeon).", "Our DFT code, r²SCAN DFPT Γ-point phonons with their ground state (12 atoms, 288 k-points): 1.8 min on 16 vCPUs (Intel Xeon).", "pydefect, finite-size charge corrections, 13 runs: 2 to 8 s each on 4 vCPUs, summing to 49 s.", "Its runs, timed or not, include those on the perfect crystal, and the semilocal search for the defect's structures."]}}